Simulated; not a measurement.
{"formula": "Mn(HSO4)2·H2O", "space_group": "P2_1/c", "property": "relaxed structure and formation energy", "method": {"name": "r²SCAN+U+rVV10 (U = 1.7 eV on Mn)", "program": "dft", "known_error": "On oxides and halides with a U in our tests, it missed measured formation enthalpies by 0.03 eV per atom and volumes by 2% on average. Its competing phases and elements may have used any of our builds. Put on one zero, their energies agreed within 0.13 meV per atom in nine of ten, but about one magnetic run in fifty ended in another state."}, "notes": ["The hull is built from a list of measured and predicted phases of these elements, in the same method. Most of those were relaxed by a learned potential and then loosely by DFT, which in a few left the potential's cell as it was.", "The energies of the metals with a U, and of O₂, F₂ and Cl₂, each have a shift that is fitted to measured formation enthalpies.", "The formation energy leaves out zero-point energy, which matters with so much hydrogen.", "A label such as H1 counts that element's sites, in the structure's order.", "The formation energy is relative to Mn's fitted energy, H₂ molecules, orthorhombic S₈ and O₂'s fitted energy.", "Our list of phases has no other structure of this formula, so none was compared.", "In our tests on oxides of divalent Mn or Ni, the gap in r²SCAN with a U was mostly too narrow, by up to 1.8 eV.", "r²SCAN+U+rVV10 can choose the wrong magnetic order, or give one to a crystal that really has none."], "caution": "Some of these results are doubtful; see the notes after them.", "structure": {"cell": {"a": 8.571, "b": 4.964, "c": 16.204, "beta": 110.28}, "sites": [["Mn", "4e", 0.2421, 0.2517, 0.4895], ["H", "4e", 0.1583, 0.0638, 0.7366], ["H", "4e", 0.1935, 0.615, 0.7451], ["H", "4e", 0.3087, 0.7227, 0.3245], ["H", "4e", 0.4151, 0.7361, 0.2253], ["S", "4e", -0.0031, 0.7436, 0.8835], ["S", "4e", 0.4721, 0.7399, 0.1063], ["O", "4e", 0.0308, 0.0292, 0.9013], ["O", "4e", 0.0965, 0.2395, 0.7189], ["O", "4e", 0.1162, 0.1273, 0.577], ["O", "4e", 0.1486, 0.584, 0.9011], ["O", "4e", 0.2609, 0.7222, 0.2605], ["O", "4e", 0.3168, 0.6132, 0.5667], ["O", "4e", 0.385, 0.132, 0.9074], ["O", "4e", 0.4571, 0.0447, 0.5808], ["O", "4e", 0.4829, 0.247, 0.7923]], "relaxed_in": "r²SCAN+U+rVV10 (U = 1.7 eV on Mn)", "before_relaxation": {"source": "a calculated one from the Materials Project", "space_group": "P2_1/c", "cell": {"a": 8.862, "b": 5.129, "c": 16.875, "beta": 109.62}, "sites": [["Mn", "4e", 0.2428, 0.2498, 0.4878], ["H", "4e", 0.1553, 0.0728, 0.7274], ["H", "4e", 0.1858, 0.6327, 0.735], ["H", "4e", 0.2944, 0.719, 0.3149], ["H", "4e", 0.4082, 0.7298, 0.2174], ["S", "4e", 0.0004, 0.747, 0.8881], ["S", "4e", 0.4681, 0.7418, 0.1024], ["O", "4e", 0.0414, 0.0233, 0.9032], ["O", "4e", 0.0959, 0.2447, 0.7103], ["O", "4e", 0.1086, 0.1475, 0.5706], ["O", "4e", 0.142, 0.5796, 0.9021], ["O", "4e", 0.2537, 0.7117, 0.2532], ["O", "4e", 0.3244, 0.5998, 0.5641], ["O", "4e", 0.3859, 0.1483, 0.9075], ["O", "4e", 0.4438, 0.0333, 0.5764], ["O", "4e", 0.4927, 0.2488, 0.7995]]}}, "values": {"formation_energy_eV_per_atom": -1.468, "energy_above_hull_meV_per_atom": 0, "band_gap_eV": 5.01, "gap_is_direct": false, "least_direct_gap_eV": 5.1, "density_g_per_cm3": 2.74, "volume_Å3_per_atom": 10.11, "magnetic_order": "antiferromagnetic", "kind_of_order_is_decided_in_this_method": false, "net_moment_μB_per_formula_unit": 0.0, "dimensions_of_bonding": 2, "is_polar": false, "nearest_neighbours_Å": {"H–O": 0.97, "S–O": 1.45, "Mn–O": 2.15}, "neighbours": {"Mn": "6 O at 2.15 to 2.18 Å [MnO₆ octahedron, angles 85 to 97°]", "H1 and H4": "1 O at 1.01 Å, facing 1 O at 1.61 to 1.64 Å (O–H···O 175 to 177°)", "H2 and H3": "1 O at 0.97 Å, facing 1 O at 2.03 to 2.17 Å (O–H···O 126 to 169°)", "S1 and S2": "4 O at 1.45 to 1.57 Å", "O1, O3, O4, O6, O7 and O8": "1 S at 1.45 to 1.46 Å and 1 Mn at 2.15 to 2.18 Å (S–O–Mn 128 to 138°)", "O2 and O9": "1 H at 1.01 Å and 1 S at 1.55 to 1.57 Å", "O5": "2 H at 0.97 Å (105° apart)"}, "lowest_mixture_of_other_formulas": [{"formula": "(H3O)HSO4", "space_group": "P2_1/c", "share_of_atoms": 0.625, "formation_energy_eV_per_atom": -1.24, "structure_is_from": "the Materials Project"}, {"formula": "MnSO4", "space_group": "Cmcm", "share_of_atoms": 0.375, "formation_energy_eV_per_atom": -1.83, "structure_is_from": "the Materials Project"}], "energy_above_that_mixture_meV_per_atom": -6}, "notes_on_the_results": {"notes": ["DFT reaches this structure both by itself and after a learned potential has taken the relaxation's first steps. No distortion of lower symmetry was looked for, except any that an order of spins or orbitals brings, so the crystal may be unstable against one.", "The lowest orders that were compared lie within 1 meV per magnetic atom of each other, so in this method the crystal would order only below about 10 K, if at all, unless other pairs of spins couple more strongly.", "Through its 6 O, Mn shares corners with 6 S. Through its 4 O, each S shares corners with 3 Mn.", "The strongest bonds, judged by their lengths, form layers and separate H₂O groups, and the shortest contact between those is H–O at 1.61 Å. Between atoms other than H it is O–O at 2.62 Å.", "The relaxed crystal is itself among the listed phases, one from the Materials Project, and the Materials Project or the COD lists a sample in its space group.", "The magnetic order is undecided, since the lowest states are too close to rank with confidence.", "The gap depends on the order: in r²SCAN+U+rVV10 and on the same k-points, another state, with a net moment of 2.5 μB per formula unit, has a gap that is 0.17 eV narrower.", "Occupations of the d shells' natural orbitals, out of 1 for each spin, with U = 1.7 eV on Mn: Mn, majority 1.00 × 3, 0.99 × 2 and minority 0.07 × 2, 0.02 × 3.", "The band gap is indirect, from the zone-boundary point k = (0, 0.5, 0.5) to Γ. The least direct gap lies at Γ. Here k is in the reciprocal axes of the conventional cell."]}, "run_times": {"relaxation_and_ground_state": ["The learned potential PET-OMat, first guess at the structure, which DFT may not use (64 atoms): 24 s on 4 vCPUs (AMD EPYC).", "r²SCAN+U+rVV10 single point, 17 runs (spin-polarised): from 9 s (64 atoms, 8 k-points, light settings) to 22 s (128 atoms, 9 k-points, light settings) on 16 vCPUs (AMD EPYC), summing to 4.3 min.", "r²SCAN+U+rVV10 relaxation, 6 runs (64 atoms, spin-polarised): from 24 s (18 k-points, 2 steps) to 1.8 min (70 k-points, 2 steps) on 16 vCPUs (AMD EPYC), summing to 6.1 min.", "r²SCAN+U+rVV10 single point with band energies, 2 runs (64 atoms, 70 k-points, spin-polarised): 71 s (bands at 27 k-points) and 2.2 min (bands at 61 k-points) on 16 vCPUs (AMD EPYC).", "Together these used 3.7 vCPU-hours."]}}